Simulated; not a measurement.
{"formula": "Au7Al3", "space_group": "P6_3mc", "property": "Mössbauer parameters", "of": {"nucleus": "197Au"}, "method": {"name": "r²SCAN", "program": "dft", "known_error": "Those of linear gold(I) were 11 to 38% too small, and those of square-planar gold(III) up to 1.9 mm/s off, most of all where the measured one is near zero."}, "notes": ["Spin–orbit coupling is left out, which can move the gradients at and beside Au. In our tests it moved some heavy elements' by next to nothing, and Bi's in Bi₂Se₃ by over half.", "The line was fitted to shifts from −1.47 to +2.45 mm/s, so one outside that range may be further off."], "caution": "Some of these results are doubtful; see the notes after them.", "values": {"sites": {"Au1": {"isomer_shift_mm_per_s": null, "quadrupole_splitting_mm_per_s": -0.87, "Vzz_1e21_V_per_m2": -8.17, "asymmetry": 0, "Vzz_axis": "along c"}, "Au2": {"isomer_shift_mm_per_s": null, "quadrupole_splitting_mm_per_s": 2.96, "Vzz_1e21_V_per_m2": 27.4, "asymmetry": 0.31, "Vzz_axis": "at 39° to its shortest bond (to Al)"}, "Au3": {"isomer_shift_mm_per_s": null, "quadrupole_splitting_mm_per_s": -1.36, "Vzz_1e21_V_per_m2": -12.8, "asymmetry": 0.16, "Vzz_axis": "at right angles to c (towards a neighbouring Au)"}}}, "structure": {"cell": {"a": 8.333, "c": 5.873}, "sites": [["Au", "2b", "1/3", "2/3", 0], ["Au", "6c", 0.1114, 0.8886, 0.3144], ["Au", "6c", 0.4669, 0.5331, 0.362], ["Al", "6c", 0.2058, 0.7942, 0.6925]], "relaxed_in": "r²SCAN", "starting_structure": "a calculated one from the Alexandria database"}, "ground_state": {"method": "r²SCAN", "program": "dft", "energy_above_hull_meV_per_atom": 21, "magnetic_order": "none"}, "notes_on_the_results": {"notes": ["The parameters are for atoms at rest. Velocities are for the γ ray of 77.3 keV. The splitting has the sign of eQVzz, for the ground level's tabulated quadrupole moment Q of +547 mb (Stone, IAEA, INDC(NDS)-0833, 2021). A site's number counts its element's sites in the structure's order.", "At Au1 the isomer shift comes out as +3.28 mm/s.", "At Au1, a coarser mesh of k-points changes the quadrupole splitting by 0.08 mm/s.", "At Au2 the isomer shift comes out as +2.40 mm/s.", "At Au3 the isomer shift comes out as +1.98 mm/s.", "At Au3, a coarser mesh of k-points changes the quadrupole splitting by 0.07 mm/s.", "By Löwdin's projections in the DFT code, Au1's d orbitals hold 9.67 electrons, and dxy + dx²−y² − (dxz + dyz)/2 − dz² is +0.05, with z along the axis of Vzz; Au2's d orbitals hold 9.68 electrons, and dxy + dx²−y² − (dxz + dyz)/2 − dz² is −0.07, with z along the axis of Vzz; Au3's d orbitals hold 9.66 electrons, and dxy + dx²−y² − (dxz + dyz)/2 − dz² is +0.03, with z along the axis of Vzz. These counts move charge from anions to cations, so they compare only between sites with like neighbours, and to about 0.03 electron. A positive imbalance makes Vzz more positive, but uneven p orbitals, which aren't counted, often outweigh it.", "The isomer shift is against a source in Pt, from the density at the nucleus by a straight line that is fitted to the measured shifts of 12 sites. It misses those by nearly a fifth of their range, so the shift isn't given as a value."]}, "run_times": {"this_property": ["r²SCAN single point with electric field gradients (20 atoms, 704 k-points): 2.2 min on 4 vCPUs (Intel Xeon).", "r²SCAN single point with electric field gradients on a coarser k-mesh as a check (20 atoms, 324 k-points): 75 s on 4 vCPUs (Intel Xeon).", "r²SCAN single point (20 atoms, 324 k-points): 17 s on 16 vCPUs (AMD EPYC).", "Together these used 18 vCPU-minutes."]}}